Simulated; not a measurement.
{"formula": "La3CuSnSe7", "space_group": "P6_3", "property": "point defect", "of": {"defect": "Cu vacancy"}, "method": {"name": "r²SCAN+rVV10 supercell at one k-point, searched from several starting structures in PBEsol, corrected for its size, and set against HSE06's band edges", "program": "VASP 6.6.1, with our DFT code for the band edges and the permittivity, and pydefect 0.10.1 for the correction", "known_error": "This sort of defect wasn't checked systematically, but donors' levels deeper than 0.1 eV were 0.4 eV from measured ones on average, and anion vacancies' 0.6 eV, and localised holes were up to 0.8 eV too deep; formation energies were 0.5 eV off for Schottky and Frenkel pairs, nearly all in halides, and a like calculation of neutral oxygen vacancies was 0.8 eV off."}, "notes": ["Charges from +1 to −1 were calculated, in a supercell of 48 atoms whose images lie 10.7 Å apart. There, at one mean-value k-point, away from Γ, VASP relaxed nine defect structures with PBEsol, and then, with r²SCAN+rVV10, the best at each charge that the defect held. A relaxation stops, often at its first step in the second functional, once it is predicted to gain under 4 meV more in the first or 8 meV in the second, and that gain is counted. One that runs out of steps may have up to 50 meV left. The size correction (after Kumagai and Oba) uses a static permittivity of 15.6 to 19.4 by axis.", "The remaining notes are on the crystal's structure and ground state.", "r²SCAN+rVV10 puts Cu's and Ag's filled d levels too high, so such a compound's gap is typically 0.6 to 1.1 eV too narrow, and can close."], "caution": "Some of these results are doubtful; see the notes after them.", "values": {"host_band_gap_eV": 2.18, "stable_charges": [0, -1], "further_charges_may_be_stable": true, "transition_levels": [{"charges": "0/-1", "above_valence_band_eV": 0.16, "below_conduction_band_eV": 2.02}], "formation_energy_with_fermi_level_at_valence_band_top_eV": {"+1": 1.23, "0": 1.23, "-1": 1.39}, "formation_energy_with_fermi_level_in_mid_gap_eV": 0.3, "growth_for_these_energies": {"favours_the_defect": "most", "chemical_potentials_from_elements_at_0_K_eV": {"Cu": -0.38}, "in_equilibrium_with": ["solid La₂SnSe₅ (structure by analogy)", "solid LaSe₂ from the Materials Project"]}, "opposite_growth": {"chemical_potentials_from_elements_at_0_K_eV": {"Cu": 0.0}, "in_equilibrium_with": ["elemental Cu"], "adds_to_formation_energy_eV": 0.38}, "unpaired_electrons": {"0": 1, "-1": 0}}, "structure": {"cell": {"a": 10.719, "c": 6.313}, "sites": [["La", "6c", 0.1372, 0.3561, 0], ["Cu", "2a", 0, 0, 0.4624], ["Sn", "2b", "1/3", "2/3", 0.5805], ["Se", "2b", "1/3", "2/3", 0.1865], ["Se", "6c", 0.0858, 0.5702, 0.7452], ["Se", "6c", 0.099, 0.2532, 0.475]], "relaxed_in": "r²SCAN+rVV10", "starting_structure": "a calculated one from the Materials Project"}, "ground_state": {"method": "r²SCAN+rVV10", "program": "our DFT code", "energy_above_hull_meV_per_atom": 0, "magnetic_order": "none"}, "notes_on_the_results": {"notes": ["Aligned by the mean electrostatic potential, HSE06's valence-band top lies 0.35 eV below r²SCAN+rVV10's, and its conduction-band bottom 0.24 eV above r²SCAN+rVV10's, whose gap is 1.59 eV with the supercell's settings. These values leave out spin–orbit coupling, which narrows the ground state's gap by 0.08 eV. Unless it is said below, a deep level stays put while those edges move, so its depth changes by that edge's shift.", "At the level (0/−1) the hole is localised on a single Se (one with 4 La neighbours), though it is at the point of spreading. Its energy is taken from the orbital that it empties, in the distorted cell with that orbital filled, since r²SCAN would spread it out, and moves with the valence-band top from r²SCAN to HSE06. In our tests holes that spread this far over their neighbours came out 0.2 to 0.3 eV too deep in a cell of the usual size. So this acceptor may really be shallow. It isn't known whether the defect can turn positive, since no starting structure put a second hole into the first one's distortion.", "At a charge of −1, its 3 nearest Se (at first 2.37 Å away) move about 0.1 Å outwards. At a charge of 0 the defect has the localised hole. 34% of its orbital is on one Se, with 17% in all on two more Se nearby. The first Se's 4 bonds to La, of 2.93 to 3.38 Å, lengthen by between 0.04 and 0.14 Å.", "At a charge of +1 it or the atoms near it can rearrange, but the best such structure that was found misses being stable by 0.00 eV where it comes nearest: its 3 nearest Se (at first 2.37 Å away) move by up to 0.3 Å outwards and 0.8 Å inwards, and two Se have formed a bond of 2.42 Å.", "The following capture's numbers are only for information, and aren't settled, since the carrier is loosely trapped, and in GaN such a one's emission came out 0.8 eV too low. At a charge of 0 the defect can capture an electron from the conduction-band bottom, which frees 2.02 eV. The atoms then move, by 2.8 amu^½ Å in mass-weighted distance, and give 0.26 eV to phonons, so the emission peaks at 1.75 eV. Of that relaxation, 0.12 eV is the correction for the cell's size, mostly for the ions' polarisation beyond it. The motion and its forces are only those within the cell. By the forces that set off that motion, the phonons' mean energy is 16 meV, and so the Huang–Rhys factor is 16. That makes the band 0.15 eV wide at half its height in the cold, and 0.28 eV at 300 K. The two states' parabolas cross 2.9 eV up, which is the classical barrier to capture without light. Any error in HSE06's gap passes into these energies.", "With the Fermi level less than 0.79 eV below the conduction-band bottom its energy is below zero, so it would form until it had pushed the Fermi level back."]}, "run_times": {"this_property": ["Our DFT code, r²SCAN single point, 2 runs (24 atoms): 25 s (36 k-points) and 38 s (96 k-points) on 4 vCPUs (Intel Xeon 6975P-C).", "Our DFT code, r²SCAN single point with band energies, 3 runs (24 atoms): from 46 s (45 k-points, bands at 4 k-points) to 82 s (36 k-points, bands at 38 k-points) on 4 vCPUs (AMD EPYC), summing to 3.1 min.", "Our DFT code, HSE06 single point with band energies (24 atoms, 36 k-points, bands at 3 k-points): 8.8 min on 32 vCPUs (AMD EPYC).", "Our DFT code, r²SCAN DFPT Γ-point phonons, permittivity and Born charges with their ground state (24 atoms, 45 k-points, further k-points of its own for the field's response): 54 min on 4 vCPUs (AMD EPYC 7R43).", "pydefect, finite-size charge corrections, 15 runs: 2 to 3 s each on 4 vCPUs (AMD EPYC), summing to 36 s.", "Its runs, timed or not, include those on the perfect crystal, and any on an element, but not those behind its hull of competing phases."]}}